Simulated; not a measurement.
{"formula": "Ca2ZnSb2", "space_group": "Cmc2_1", "property": "Seebeck coefficient against doping and temperature", "of": {"carriers": "holes"}, "method": {"name": "Boltzmann equation at a constant relaxation time, on r²SCAN's bands with spin–orbit coupling and without rVV10", "program": "The DFT code and BoltzTraP2 26.3.1", "known_error": "In our tests on 18 doped crystals with gaps under 1 eV in r²SCAN, it missed 76 measured coefficients by 24 μV/K in the median, and nine in ten by under 100. Our checks add no k-points between the lines that a note describes, so a value can occasionally be off by several times what they show, above all where many bands cross near an edge, as in a supercell."}, "notes": ["The undoped values hang on the gap, and the coefficient above all on the assumption that electrons and holes have the same relaxation time. At 300 K they hold only for a perfect crystal, since a real one's defects can outnumber so few carriers.", "Each mass is that of one parabolic band with as many holes and the same conductivity or Seebeck coefficient. Those are of the holes alone, and count the undoped crystal's own among them.", "The values without an axis are for grains of all orientations side by side.", "While one sign of carrier conducts, the coefficient depends on how the relaxation time changes with energy, and not on its length. The second set of values has scattering in proportion to the density of states, which in doped crystals missed measurements by more, nearly always falling short, and sometimes had the wrong sign.", "Doping only moves the Fermi level in the static crystal's bands, which is crude at 10²¹ per cm³. Phonon drag and polarons are left out, and whether the crystal can be so doped or so heated isn't calculated.", "The remaining notes are on the crystal's structure and ground state.", "With spin–orbit coupling a gap in r²SCAN+rVV10 is usually too narrow, so it needn't be nearer the real one than the gap without."], "caution": "Some of these results are doubtful; see the notes after them.", "values": {"net_doping_per_cm3": [1e+18, 1e+19, 1e+20, 1e+21], "seebeck_coefficient_microvolt_per_K": {"300 K": [348, 173, 69, null], "600 K": [167, 272, 126, null], "900 K": [-10, 194, 171, null]}, "seebeck_coefficient_with_scattering_by_density_of_states_microvolt_per_K": {"300 K": [283, 106, 30, null], "600 K": [157, 189, 61, null], "900 K": [-13, 131, 93, null]}, "seebeck_coefficient_by_axis_microvolt_per_K": {"a": {"300 K": [387, 207, 78, null], "600 K": [-71, 288, 140, null], "900 K": [-184, 66, 183, null]}, "b": {"300 K": [null, null, 72, null], "600 K": [null, null, 128, null], "900 K": [194, 280, 170, null]}, "c": {"300 K": [340, 160, 60, null], "600 K": [319, 258, 115, null], "900 K": [180, 264, 162, null]}}, "conductivity_over_relaxation_time_1e18_per_ohm_m_s": {"300 K": [0.09, 0.84, 6.7, null], "600 K": [0.15, 0.74, 6.3, null], "900 K": [0.71, 0.93, 5.9, null]}, "conductivity_over_relaxation_time_by_axis_1e18_per_ohm_m_s": {"a": {"300 K": [0.05, 0.53, 6.2, null], "600 K": [0.18, 0.59, 6.0, null], "900 K": [1.1, 1.0, 5.7, null]}, "b": {"300 K": [null, null, 5.9, null], "600 K": [null, null, 5.6, null], "900 K": [0.41, 0.72, 5.2, null]}, "c": {"300 K": [0.14, 1.3, 7.9, null], "600 K": [0.17, 0.99, 7.4, null], "900 K": [0.59, 1.0, 6.7, null]}}, "undoped_seebeck_coefficient_microvolt_per_K": {"300 K": null, "600 K": -44, "900 K": -43}, "undoped_seebeck_coefficient_with_scattering_by_density_of_states_microvolt_per_K": {"300 K": null, "600 K": null, "900 K": -37}, "undoped_seebeck_coefficient_by_axis_microvolt_per_K": {"a": {"300 K": -478, "600 K": -272, "900 K": -208}, "b": {"300 K": null, "600 K": 201, "900 K": 170}, "c": {"300 K": 406, "600 K": 216, "900 K": 156}}, "undoped_conductivity_over_relaxation_time_1e18_per_ohm_m_s": {"300 K": 0.0022, "600 K": 0.14, "900 K": 0.71}, "undoped_conductivity_over_relaxation_time_by_axis_1e18_per_ohm_m_s": {"a": {"300 K": 0.0031, "600 K": 0.22, "900 K": 1.2}, "b": {"300 K": null, "600 K": 0.078, "900 K": 0.39}, "c": {"300 K": 0.0021, "600 K": 0.12, "900 K": 0.56}}, "undoped_carriers_of_each_sign_per_cm3": {"300 K": 1.2e+16, "600 K": 8.4e+17, "900 K": 4.8e+18}, "fermi_level_below_the_valence_band_top_eV": {"300 K": [-0.04, 0.04, 0.18, null], "600 K": [-0.12, -0.02, 0.16, null], "900 K": [-0.15, -0.08, 0.12, null]}, "conductivity_mass_in_electron_masses": {"300 K": [0.31, 0.34, 0.42, null], "600 K": [0.38, 0.39, 0.45, null], "900 K": [0.43, 0.44, 0.48, null]}, "seebeck_mass_in_electron_masses": {"300 K": [0.32, 0.35, 0.51, null], "600 K": [0.42, 0.43, 0.52, null], "900 K": [0.49, 0.49, 0.54, null]}, "highest_power_factor_over_relaxation_time_1e10_W_per_m_K2_s": {"300 K": 3.3, "600 K": 10, "900 K": 18}, "doping_at_that_power_factor_per_cm3": {"300 K": 7e+19, "600 K": 1e+20, "900 K": 2e+20}, "seebeck_coefficient_at_that_power_factor_microvolt_per_K": {"300 K": 82, "600 K": 118, "900 K": 128}, "with_a_coefficient_of_at_least_100_microvolt_per_K": {"highest_power_factor_over_relaxation_time_1e10_W_per_m_K2_s": {"300 K": 3.1}, "doping_at_that_power_factor_per_cm3": {"300 K": 4e+19}, "seebeck_coefficient_at_that_power_factor_microvolt_per_K": {"300 K": 100}}, "gap_of_these_bands_eV": 0.32}, "structure": {"cell": {"a": 4.513, "b": 16.926, "c": 7.263}, "sites": [["Ca", "4a", 0, 0.02, 0], ["Ca", "4a", 0, 0.2028, 0.3053], ["Zn", "4a", 0, 0.4088, 0.159], ["Sb", "4a", 0, 0.1689, 0.7519], ["Sb", "4a", 0, 0.4319, 0.7804]], "relaxed_in": "r²SCAN+rVV10", "starting_structure": "a calculated one from the Open Quantum Materials Database"}, "ground_state": {"method": "r²SCAN+rVV10", "program": "dft", "energy_above_hull_meV_per_atom": 0, "magnetic_order": "none"}, "notes_on_the_results": {"notes": ["The undoped crystal's own electrons and holes change the coefficient by 10 μV/K or more up to 10¹⁸ per cm³ at 600 K and up to 10¹⁹ at 900 K, and the second set's often at heavier doping and lower temperature too. Those values, of which some even have their sign reversed, hang on the gap, and on giving electrons and holes the same relaxation time. r²SCAN usually makes a gap too narrow. HSE06 gives these bands a gap of 0.49 eV.", "The bands have a gap of 0.32 eV, against a gap of 0.49 eV without spin–orbit coupling.", "Within 0.3 eV of their top, the valence bands have maxima at a point near k = (0.01, 0.11, 0) (2 valleys, in one spin–orbit branch) and at Γ (one valley, 0.10 eV lower). Here k is in the reciprocal axes of the conventional cell. Valleys with a barrier of under 15 meV between them count as one. Where the coupling parts the spins, a valley that is named for a point may lie beside it. Where two bands cross, the interpolation can make the crossing look like a valley.", "The sums count the calculated bands' states within 1.2 eV of the band edges, with BoltzTraP2's limit on the Fermi function's argument (fd._FD_XMAX) set to 60. For the second set, our script finds the mean squared velocity at each energy in bins of 0.005 meV, on up to eight randomly shifted k-meshes.", "BoltzTraP2 interpolated the bands from 614 k-points that symmetry leaves distinct, and misses further points near the edges by about 1 meV. The crystal's lattice planes lie up to 8.5 Å apart, so each k-point near a band edge was put on a line of 16 across the zone, at right angles to those planes. As a check, the sums were repeated with lines of half as many, and with a Fourier series that is smoother from one line to the next, each time with other random shifts. That changes the given tables of Seebeck coefficients and conductivities by 5% or less, with a coefficient's size taken as at least 86 μV/K and at most 500. Any that it changes by over 5%, or doesn't give, is null, as is an axis's coefficient wherever its conductivity is. So is any mass or power factor that rests on one, or itself changes by over 10%, or whose best doping isn't settled.", "A Seebeck coefficient is also null where the Fermi level would lie over 0.5 eV beyond the gap, which wasn't calculated.", "The highest power factor is sought among the dopings of 10¹⁷ to 10²¹ per cm³ that give the coefficient the carriers' own sign, and leave the Fermi level within 0.5 eV of the gap. At 300 K its coefficient is under 100 μV/K in size, so the carriers' own conduction of heat would leave a poor thermoelectric.", "The remaining notes are on the crystal's structure and ground state.", "In r²SCAN+rVV10, a gap as narrow as this crystal's is often half the real one, or less."]}, "run_times": {"this_property": ["r²SCAN single point, 2 runs (10 atoms): 13 s (40 k-points) and 23 s (160 k-points) on 4 vCPUs (AMD EPYC).", "r²SCAN single point with band energies (10 atoms, 120 k-points, bands at 83 k-points): 15 s on 16 vCPUs (AMD EPYC).", "r²SCAN single point with band energies, 3 runs (10 atoms, 120 k-points): from 19 s (bands at 8 k-points) to 22 s (bands at 16 k-points) on 4 vCPUs (AMD EPYC), summing to 61 s.", "r²SCAN+SOC single point with band energies, 4 runs (10 atoms, 80 k-points): from 34 s (bands at 37 k-points) to 78 s (bands at 73 k-points) on 16 vCPUs (Intel Xeon), summing to 4.1 min.", "r²SCAN+SOC single point with band energies, 2 runs (10 atoms, 80 k-points, bands at 185 k-points): 2.3 to 3.4 min each on 16 vCPUs (Intel Xeon).", "BoltzTraP2, band interpolation and Boltzmann transport, 3 runs (10 atoms, 16 bands): from 18 s to 31 s (both of those: 614 irreducible k-points) on 4 vCPUs (AMD EPYC), summing to 76 s.", "BoltzTraP2, band interpolation and search for valleys (10 atoms, 16 bands, 250 irreducible k-points): 8 s on 4 vCPUs (AMD EPYC).", "Together these used 2.9 vCPU-hours."]}}